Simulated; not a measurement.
{"material": "amorphous Zr₅₂Ge₄₈ oxide", "family": "optical oxide films and glasses", "design": {"base": "Zr", "second": "Ge", "second_percent": 48, "third": null, "third_percent": 0, "fourth": null, "fourth_percent": 0}, "nominal_atomic_percent": {"Ge": 16.0, "O": 66.67, "Zr": 17.33}, "method": "One cell of this glass, which learned potentials quenched from the melt and DFT then relaxed. One cell's values scatter about the glass's. Springs kept the hot anions from pairing. So fast a quench leaves more disorder than a real glass has, and the composition may really crystallise or unmix. VASP then calculated the cells in r²SCAN+rVV10 at one k-point, without spin. A cell counts as relaxed if no force is over 0.15 eV/Å. A learned potential proposes how the ions follow a strain or a field, and directions in which it slides are pinned. That can leave one cell's modulus a fifth too high. The moduli are Voigt's averages, an upper bound. Neighbours are counted within 1.32 times the cation's usual distance to its three nearest anions, and their means are over the cations. The mean bond length averages each kind of bond's median. The formation energy is from the elements' crystals and molecules, whose runs had their own cutoff and k-meshes, with no correction. The electrons' responses are plain r²SCAN's. The spectrum is of independent electrons on a finer mesh, with the empty bands raised by HSE06's shift. Tauc's line is fitted where α is 30,000 to 200,000 per cm, and no gap is given where it ends well below the cells' lowest transitions. The index is at 633 nm, from ε∞ in a finite field, with that spectrum's dispersion.", "check_against_measurements": {"summary": "Against measurements on dense films and bulk glasses of oxides and oxynitrides, this method's mean error, and its root-mean-square error in a change, were: density 1% low and 5% (45 cases); Young's modulus 18% low and 21% (29 cases); index 1% high and 3% (34 cases); dielectric constant κ 3% low and 37% (76 cases); Tauc gap 13% low and 23% (31 cases, and 1 with no value). Over amorphous materials of all sorts, they were 1% high and 2% for 50 bond lengths, and 1% high and 13% for 53 coordination numbers. No formation energy or thermal conductivity was compared.", "properties": {"density": {"bar": "met", "least_change_taken_as_resolved": "12%"}, "Young's modulus": {"bar": "missed, with an error in a change of 21% (23% among films), against a bar of 11% and 64% for predicting no change", "least_change_taken_as_resolved": "26%"}, "refractive index": {"bar": "missed, with an error in a change of 4.1% among films, against a bar of 3.5% and 19% for predicting no change", "least_change_taken_as_resolved": "7%"}, "dielectric constant κ": {"bar": "missed, with an error in a change of 37% (45% among films), against a bar of 15% and 90% for predicting no change", "least_change_taken_as_resolved": "57%"}, "Tauc gap": {"bar": "missed, with an error in a change of 23%, against a bar of 9% and 39% for predicting no change", "least_change_taken_as_resolved": "26%"}, "mean bond length": {"bar": "missed, with an error in a change of 2.7% among films, against a bar of 2% and 22% for predicting no change", "least_change_taken_as_resolved": "4%"}, "mean coordination number": {"bar": "missed, with an error in a change of 13% (15% among films), against a bar of 10% and 69% for predicting no change", "least_change_taken_as_resolved": "17%"}}}, "known_limit": "In the comparison with measurements, five of nine films with much La or Zr had a calculated κ of 1.6 to 1.8 times the measured one, though two of LaLuO₃ had a third too little. So a rise in κ that comes from adding either may not be real.", "atoms_in_the_cell": {"Ge": 16, "O": 66, "Zr": 17}, "density_g_per_cm3": 4.881, "youngs_modulus_gpa": 107.651, "mean_coordination": 5.455, "mean_bond_length_angstrom": 1.996, "formation_energy_ev_per_atom": -2.718, "static_dielectric_constant": 14.265, "refractive_index": 1.973, "tauc_gap_ev": 5.214, "bulk_modulus_gpa": 79.6, "shear_modulus_gpa": 42.229, "electronic_dielectric_constant": 3.78, "hse06_gap_between_levels_at_gamma_ev": 4.822, "failures": [], "structure_from_the_learned_potential": {"cubic_cell_side_angstrom": 10.91, "positions_angstrom": {"Ge": [[6.973, 5.39, 3.913], [1.717, 8.163, 7.333], [7.69, 8.196, 7.385], [5.212, 1.482, 7.05], [7.262, 8.822, 0.133], [5.371, 2.847, 4.334], [9.233, 2.774, 8.35], [3.828, 0.705, 1.139], [4.44, 5.489, 9.28], [5.254, 9.028, 2.447], [7.481, 0.185, 8.104], [3.15, 3.363, 0.795], [2.116, 5.397, 6.906], [3.155, 0.966, 5.012], [10.229, 9.524, 1.312], [0.762, 7.525, 10.307]], "O": [[0.738, 6.509, 7.212], [10.658, 5.181, 2.06], [9.685, 2.164, 6.762], [5.204, 3.006, 6.05], [10.239, 1.545, 4.359], [0.79, 9.769, 2.412], [5.603, 4.222, 3.241], [8.649, 9.906, 0.024], [9.401, 8.426, 2.528], [4.305, 2.111, 8.384], [9.697, 0.229, 2.045], [3.503, 10.907, 10.505], [5.639, 6.118, 4.892], [7.046, 1.365, 6.815], [2.981, 9.286, 8.228], [2.342, 1.986, 6.212], [4.339, 10.522, 2.368], [5.604, 9.379, 10.802], [9.448, 5.314, 10.721], [8.47, 9.796, 7.586], [5.948, 5.573, 8.49], [4.677, 2.34, 0.938], [3.223, 4.749, 8.218], [5.813, 8.886, 4.144], [4.123, 4.843, 0.042], [7.016, 8.167, 9.162], [4.445, 0.261, 5.997], [4.574, 7.56, 1.858], [10.325, 7.844, 0.438], [2.407, 4.594, 1.811], [8.746, 6.815, 7.817], [6.868, 4.359, 10.647], [2.384, 1.641, 1.544], [1.098, 3.868, 7.373], [10.703, 4.577, 5.165], [7.721, 1.853, 0.918], [2.12, 8.367, 0.157], [4.096, 7.134, 9.81], [2.461, 5.095, 5.221], [10.694, 2.444, 1.296], [1.918, 6.94, 2.67], [5.875, 8.371, 7.043], [7.606, 6.885, 3.198], [1.055, 9.035, 6.009], [8.286, 7.865, 5.648], [0.013, 6.965, 4.459], [8.245, 10.547, 4.819], [1.368, 0.928, 8.607], [3.147, 7.066, 6.923], [0.154, 10.569, 10.886], [10.26, 2.757, 9.773], [8.503, 4.289, 8.17], [6.941, 9.279, 1.959], [1.343, 5.897, 10.483], [5.788, 10.838, 8.41], [2.028, 3.214, 10.346], [6.912, 2.104, 3.89], [0.655, 8.51, 8.837], [1.247, 2.998, 3.698], [8.147, 5.01, 5.166], [7.904, 4.667, 2.368], [1.899, 0.136, 4.178], [7.629, 7.087, 0.357], [3.985, 1.951, 3.787], [8.392, 1.301, 9.106], [3.271, 8.457, 4.388]], "Zr": [[8.378, 1.487, 5.084], [4.928, 8.907, 8.984], [7.745, 5.749, 9.456], [0.6, 1.137, 2.742], [0.523, 2.784, 5.572], [3.062, 6.648, 1.003], [1.373, 8.599, 4.013], [0.145, 4.208, 0.264], [1.772, 10.298, 9.695], [9.04, 6.398, 1.706], [2.386, 2.597, 8.37], [9.649, 6.176, 5.915], [6.676, 3.403, 1.349], [1.166, 5.183, 3.61], [7.912, 8.853, 3.865], [4.691, 7.644, 5.487], [9.4, 1.18, 0.211]]}}, "structure_relaxed_by_dft": {"cubic_cell_side_angstrom": 10.864, "positions_angstrom": {"Ge": [[6.875, 5.373, 3.863], [1.642, 8.138, 7.285], [7.586, 8.205, 7.389], [5.229, 1.517, 7.039], [7.258, 8.787, 0.108], [5.329, 2.859, 4.286], [9.319, 2.742, 8.281], [3.846, 0.657, 1.065], [4.444, 5.518, 9.259], [5.286, 8.986, 2.292], [7.487, 0.212, 8.056], [3.167, 3.335, 0.792], [2.088, 5.389, 6.905], [3.181, 0.933, 4.996], [10.183, 9.487, 1.334], [0.753, 7.496, 10.264]], "O": [[0.674, 6.466, 7.227], [10.579, 5.136, 2.082], [9.723, 2.046, 6.728], [5.184, 3.03, 6.005], [10.21, 1.533, 4.32], [0.826, 9.738, 2.386], [5.504, 4.224, 3.16], [8.66, 9.866, 0.032], [9.417, 8.378, 2.595], [4.341, 2.174, 8.379], [9.655, 0.225, 2.077], [3.548, 10.794, 10.357], [5.558, 6.109, 4.856], [7.062, 1.422, 6.781], [2.911, 9.273, 8.156], [2.402, 1.98, 6.209], [4.321, 10.462, 2.336], [5.518, 9.287, 0.1], [9.472, 5.281, 10.681], [8.449, 9.783, 7.473], [5.986, 5.618, 8.527], [4.688, 2.295, 0.889], [3.237, 4.753, 8.197], [5.762, 8.857, 4.061], [4.163, 4.831, 0.071], [6.91, 8.487, 9.149], [4.484, 0.257, 5.988], [4.566, 7.455, 1.906], [10.289, 7.804, 0.472], [2.337, 4.557, 1.766], [8.622, 6.835, 7.875], [6.978, 4.076, 10.473], [2.397, 1.593, 1.464], [1.081, 3.843, 7.366], [10.587, 4.48, 5.165], [7.65, 1.709, 0.973], [2.112, 8.352, 0.162], [4.075, 7.163, 9.769], [2.399, 5.008, 5.227], [10.648, 2.425, 1.314], [1.85, 6.9, 2.671], [5.772, 8.37, 7.067], [7.559, 6.854, 3.169], [0.935, 9.012, 5.984], [8.18, 7.786, 5.661], [10.813, 6.861, 4.5], [8.157, 10.542, 4.791], [1.334, 0.966, 8.561], [3.07, 7.04, 6.87], [0.163, 10.559, 10.862], [10.26, 2.752, 9.757], [8.711, 4.318, 7.981], [7.017, 9.208, 1.951], [1.362, 5.876, 10.424], [5.781, 0.027, 8.397], [2.048, 3.206, 10.294], [6.879, 2.148, 3.8], [0.595, 8.502, 8.809], [1.269, 2.968, 3.672], [8.031, 4.927, 5.123], [7.834, 4.653, 2.298], [1.88, 0.137, 4.201], [7.617, 7.03, 0.254], [3.972, 1.917, 3.743], [8.399, 1.326, 9.068], [3.168, 8.439, 4.413]], "Zr": [[8.35, 1.531, 5.017], [4.832, 9.026, 9.05], [7.819, 5.561, 9.414], [0.62, 1.109, 2.728], [0.564, 2.734, 5.549], [3.032, 6.623, 1.025], [1.28, 8.54, 4.003], [0.207, 4.17, 0.304], [1.713, 10.277, 9.619], [8.999, 6.376, 1.7], [2.411, 2.613, 8.328], [9.521, 6.059, 5.961], [6.659, 3.31, 1.326], [1.113, 5.144, 3.627], [7.87, 8.811, 3.891], [4.654, 7.677, 5.446], [9.359, 1.169, 0.218]]}}, "run_times": ["melt and quench on the learned potential PET-MAD-S 1.6 (with VASP's single points, to correct its pressure), 6 runs (99 to 102 atoms): 4,159 to 13,080 s each on 4 vCPUs (AMD EPYC, Intel Xeon).", "r²SCAN+rVV10 relaxation in VASP, 6 runs (99 to 102 atoms): 608 to 2,690 s each on 16 vCPUs (AMD EPYC).", "r²SCAN response to a field in VASP, 4 runs (99 to 102 atoms): 1,537 to 2,656 s each on 16 vCPUs (AMD EPYC, Intel Xeon).", "r²SCAN+rVV10 force constants in VASP, 4 runs (99 to 102 atoms): 868 to 1,344 s each on 16 vCPUs (AMD EPYC, Intel Xeon).", "r²SCAN+rVV10 elastic constants in VASP, 5 runs (99 to 102 atoms): 1,172 to 6,658 s each on 16 vCPUs (AMD EPYC).", "HSE06 levels in VASP, 4 runs (99 to 102 atoms): 183 to 361 s each on 16 vCPUs (AMD EPYC, Intel Xeon).", "r²SCAN optical spectrum in VASP, 4 runs (99 to 102 atoms): 819 to 1,530 s each on 16 vCPUs (AMD EPYC).", "r²SCAN+rVV10 elastic constants in VASP, with no result: 1,915 s on 16 vCPUs (AMD EPYC)."]}